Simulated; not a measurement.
{"formula": "InTe", "space_group": "I4/mcm", "property": "phonon-limited electrical resistivity", "method": {"name": "An attempt at harmonic phonons and their coupling to the electrons by linear response in PBEsol, with spin–orbit coupling", "program": "dft", "known_error": "In our tests on 16 heavy metals it gave 0.6 to 1.3 times the measured resistivities, and typically 0.85 times."}, "notes": ["The second relaxation and the linear response have no dispersion forces.", "The second relaxation has no spin–orbit coupling.", "It's in PBEsol since the DFT code's linear response in r²SCAN doesn't take spin–orbit coupling.", "The remaining notes are on the crystal's structure and ground state.", "A real form can lie above another if it is made at high pressure or temperature. DFT can also misrank two forms, as r²SCAN puts rutile above anatase, and hcp Co above bcc."], "caution": "The crystal's structure or ground state is in some doubt; see the notes after the results.", "values": {"resistivity_300K_microohm_cm": null}, "structure": {"cell": {"a": 8.464, "c": 7.159}, "sites": [["In", "4a", 0, 0, 0.25], ["In", "4b", 0, 0.5, 0.25], ["Te", "8h", 0.1827, 0.6827, 0]], "relaxed_in": "r²SCAN+rVV10", "starting_structure": "a calculated one from the Materials Project"}, "ground_state": {"method": "r²SCAN+rVV10", "program": "dft", "energy_above_hull_meV_per_atom": 67, "magnetic_order": "none"}, "notes_on_the_results": {"notes": ["No value is given. In PBEsol it has an imaginary harmonic phonon, of 3.3i meV at Γ. The crystal may distort, or be held by its atoms' own motion, or the functional may be wrong. A mode this small can also come from too few k-points. In that phonon, Te has 56% of the atoms' mean square displacement and In 44%. That displacement is 56% in the plane of a and b and 44% along c. Of the mean square motion between Te and its nearest neighbours (In), nearly all is across the bonds. The run stops at the first phonon past about 2.5i meV, so any that it hadn't reached may be more strongly imaginary. For the linear response, the crystal was first relaxed again in PBEsol, where its volume is 4.9% smaller.", "The remaining notes are on the crystal's structure and ground state.", "The crystal lies 67 meV per atom above another structure of this formula, one built by analogy with a form of InSe, in space group R3m.", "The ground state's bands, in r²SCAN+rVV10, touch or overlap only slightly, and that functional can close a real gap."]}, "run_times": {"this_property": ["PBEsol single point (8 atoms, 32 k-points): 9 s on 4 vCPUs (AMD EPYC).", "PBEsol relaxation, 3 runs (8 atoms): from 14 s (72 k-points, 7 steps) to 25 s (360 k-points, 4 steps) on 4 vCPUs (AMD EPYC), summing to 56 s.", "PBEsol+SOC DFPT electron–phonon coupling with its ground state, Boltzmann resistivity and Eliashberg equations, stopped early after an imaginary phonon (8 atoms, 4×4×4 k-mesh, 2×2×2 q-mesh): 3.2 min on 60 vCPUs (Intel Xeon).", "Together these used 3.3 vCPU-hours."]}}